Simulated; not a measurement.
{"formula": "ScPdCu4", "space_group": "F-43m", "property": "optical response and colour of a metal", "method": {"name": "r²SCAN", "program": "dft", "known_error": "In our tests on 21 metals, its reflectance near 633 nm missed the measured one by 4 percentage points in the median, but by 19 to 28 in copper, TiN and AuAl₂, and in an earlier test by 38 in VN."}, "notes": ["The spectrum is that of independent particles, without local fields or spin–orbit coupling. The free electrons' damping isn't calculated, but taken as 0.1 eV. The transitions between bands are smeared by 0.1 eV, and their lifetimes, which would smooth peaks and dips, are left out.", "A reflectance is a flat surface's at normal incidence, and the colour is that of its mirror reflection in daylight. They and ε are means over polarisations. The film is free-standing and has that mean ε, and the sunlight is AM1.5G. The sphere is far smaller than the wavelength, and a value for a range is a mean over photon energy. The dip is the lowest clear local minimum from 390 to 750 nm, and its place is only rough.", "r²SCAN puts the filled d bands of Cu too high, so any transitions from them begin too low, in a true metal by some tenths of an eV.", "The lowest plasmon is taken as the first energy at which ε₁ rises through zero with an ε₂ under 2, or under 5 if that zero is sharp. The strongest peak of energy loss can lie far higher. Over 8 eV ε₁ often grazes zero, so the plasmon can be many eV wide, and another zero could have counted. Its energy hasn't been tested against measurement."], "values": {"unscreened_plasma_energy_of_free_electrons_eV": 4.86, "lowest_plasmon_eV": 8.75, "interband_onset_eV": null, "reflectance_percent": {"450 nm": 57, "550 nm": 52, "633 nm": 56, "650 nm": 56}, "permittivity_at_633_nm": {"ε1": -2.7, "ε2": 19}, "dip_in_reflectance": {"wavelength_nm": 570, "reflectance_percent": 52}, "interband_ε2": {"0.5 eV": 86, "0.75 eV": 64, "1 eV": 32, "1.25 eV": 16, "1.5 eV": 10, "2 eV": 17, "3 eV": 10, "5 eV": 6.7}, "plasmonic_quality_−ε1/ε2_at_633_nm": 0.15, "colour_CIELAB": {"L*": 78, "a*": 2, "b*": -4, "C*": 4}, "sunlight_absorbed_by_an_opaque_piece_percent": 38, "daylight_through_a_10_nm_film_percent": 25, "absorption_of_a_small_sphere_in_water_um2_per_um3": {"400 to 700 nm": 17, "700 to 1350 nm": 6.9}, "mean_interband_ε2_from_800_to_2500_nm": 39}, "structure": {"cell": {"a": 6.852}, "sites": [["Sc", "4a", 0, 0, 0], ["Pd", "4c", 0.25, 0.25, 0.25], ["Cu", "16e", 0.6245, 0.6245, 0.6245]], "relaxed_in": "r²SCAN", "starting_structure": "a calculated one, made by putting other elements into a structure from the Materials Project or the Crystallography Open Database and relaxing it with the learned potential PET-OMat"}, "ground_state": {"method": "r²SCAN", "program": "dft", "energy_above_hull_meV_per_atom": 0, "magnetic_order": "none"}, "notes_on_the_results": {"notes": ["The mean ε₁ first rises through zero at 1.63 eV, but with an ε₂ of 12 that is too damped to count as a plasmon. The lowest zero that is sharp, or has little loss, is the plasmon at 8.75 eV.", "Up to 8 eV, the mean ε₂ of the transitions between bands has local peaks of 20 at 1.9 eV and 14 at 3.9 eV. It is already over 1 at 0.3 eV, the lowest energy that is looked at, so no onset is given. A clear window, in which it stays under 1 just above the plasmon, is looked for only where the plasmon lies under 5 eV.", "Between 0.5 and 5 eV, a small sphere of it in water absorbs with its most prominent peak at 3.20 eV, where its cross-section for each volume is 38 μm² per μm³ and ε is −1.8 + 8.8i. By 5 eV that cross-section has risen further, to 80. The sphere's plasmon needs ε₁ near −3.5 and a small ε₂."]}, "run_times": {"this_property": ["r²SCAN single point with independent-particle optics (6 atoms, 9×9×9 k-mesh, 36 empty bands): 3.7 min on 4 vCPUs (AMD EPYC)."]}}